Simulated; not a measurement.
{"formula": "Nb2NiRh", "space_group": "P4/mmm", "property": "Bader charges", "method": {"name": "r²SCAN, with Bader's analysis of the density", "program": "our DFT code", "known_error": "In our tests on over 100 crystals, our DFT code's and VASP's mean charges of an element differed by 0.01 e in the median, and by about 0.3 e at most, in perchlorates, where our DFT code's match a calculation with all the electrons."}, "notes": ["A Bader charge is not an oxidation state: in a salt it's usually smaller, and in an alloy it also counts how the atoms share the space.", "Our own script averages the atoms' charges, and gives any maximum of the density on a bond between two like atoms of a non-metal or metalloid to those atoms.", "Electrons between the atoms, as in an electride, count as an atom's unless the density has a maximum there."], "structure": {"cell": {"a": 3.917, "c": 3.869}, "sites": [["Nb", "2e", 0, 0.5, 0.5], ["Ni", "1a", 0, 0, 0], ["Rh", "1c", 0.5, 0.5, 0]], "relaxed_in": "r²SCAN", "starting_structure": "a calculated one from the Alexandria database"}, "values": {"mean_charges_e": {"Nb": 0.9, "Ni": -0.65, "Rh": -1.15}, "mean_basin_volumes_Å3": {"Nb": 13.8, "Ni": 13.7, "Rh": 18.0}}, "ground_state": {"method": "r²SCAN", "program": "our DFT code", "energy_above_hull_meV_per_atom": 55, "magnetic_order": "none"}, "run_times": {"this_property": ["Our DFT code, r²SCAN single point with Bader charges (4 atoms, 3,528 k-points): 31 s on 4 vCPUs (Intel Xeon)."]}}